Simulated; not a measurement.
{"formula": "ZnIn2SnAs4", "space_group": "I-42m", "property": "Seebeck coefficient against doping and temperature", "of": {"carriers": "electrons"}, "method": {"name": "Boltzmann equation at a constant relaxation time, on r²SCAN's bands with spin–orbit coupling and without rVV10", "program": "The DFT code and BoltzTraP2 26.3.1", "known_error": "In our tests on six undoped semimetals at 300 K, it had the wrong sign in four, and missed the measured coefficients by 9 to 177 μV/K. In later tests with the DFT code on ScAs and WSi₂, whose bands overlap by over 1 eV, it had the right signs, and missed their small coefficients by up to 7 μV/K. In our tests on 18 doped crystals with gaps under 1 eV in r²SCAN, it missed 76 measured coefficients by 24 μV/K in the median, and nine in ten by under 100."}, "notes": ["BoltzTraP2 interpolated the bands from 130 k-points that symmetry leaves distinct, and misses further points near the edges by about 1 meV.", "The undoped values hang on the gap, and the coefficient above all on the assumption that electrons and holes have the same relaxation time. At 300 K they hold only for a perfect crystal, since a real one's defects can outnumber so few carriers.", "Each mass is that of one parabolic band with as many electrons and the same conductivity or Seebeck coefficient. Those are of the electrons alone, and count the undoped crystal's own among them.", "The values without an axis are for grains of all orientations side by side.", "While one sign of carrier conducts, the coefficient depends on how the relaxation time changes with energy, and not on its length. The second set of values has scattering in proportion to the density of states, which in doped crystals missed measurements by more, nearly always falling short, and sometimes had the wrong sign.", "Doping only moves the Fermi level in the static crystal's bands, which is crude at 10²¹ per cm³. Phonon drag and polarons are left out, and whether the crystal can be so doped or so heated isn't calculated.", "The remaining notes are on the crystal's structure and ground state.", "The ground state's two gaps alone don't show whether spin–orbit coupling has inverted the bands.", "With spin–orbit coupling a gap in r²SCAN+rVV10 is usually too narrow, unless the bands are inverted, so it needn't be nearer the real one than the gap without."], "caution": "Some of these results are doubtful; see the notes after them.", "values": {"net_doping_per_cm3": [1e+18, 1e+19, 1e+20, 1e+21], "seebeck_coefficient_microvolt_per_K": {"300 K": [-77, -34, null, null], "600 K": [-123, -67, null, null], "900 K": [-100, -102, null, null]}, "seebeck_coefficient_with_scattering_by_density_of_states_microvolt_per_K": {"300 K": [-12, 2, null, null], "600 K": [-46, 2, null, null], "900 K": [-47, -5, null, null]}, "seebeck_coefficient_by_axis_microvolt_per_K": {"a": {"300 K": [-76, -34, null, null], "600 K": [-123, -67, null, null], "900 K": [-101, -103, null, null]}, "c": {"300 K": [-78, -33, null, null], "600 K": [-124, -68, null, null], "900 K": [-98, -101, null, null]}}, "conductivity_over_relaxation_time_1e18_per_ohm_m_s": {"300 K": [0.72, 3.5, null, null], "600 K": [0.76, 3.4, null, null], "900 K": [1.3, 3.2, null, null]}, "conductivity_over_relaxation_time_by_axis_1e18_per_ohm_m_s": {"a": {"300 K": [0.75, 3.7, null, null], "600 K": [0.79, 3.5, null, null], "900 K": [1.4, 3.3, null, null]}, "c": {"300 K": [0.66, 3.3, null, null], "600 K": [0.7, 3.2, null, null], "900 K": [1.2, 3.0, null, null]}}, "undoped_seebeck_coefficient_microvolt_per_K": {"300 K": -193, "600 K": -113, "900 K": -86}, "undoped_seebeck_coefficient_with_scattering_by_density_of_states_microvolt_per_K": {"300 K": -178, "600 K": -79, "900 K": -55}, "undoped_seebeck_coefficient_by_axis_microvolt_per_K": {"a": {"300 K": -194, "600 K": -114, "900 K": -87}, "c": {"300 K": -190, "600 K": -110, "900 K": -83}}, "undoped_conductivity_over_relaxation_time_1e18_per_ohm_m_s": {"300 K": 0.063, "600 K": 0.48, "900 K": 1.2}, "undoped_conductivity_over_relaxation_time_by_axis_1e18_per_ohm_m_s": {"a": {"300 K": 0.066, "600 K": 0.5, "900 K": 1.2}, "c": {"300 K": 0.058, "600 K": 0.44, "900 K": 1.1}}, "undoped_carriers_of_each_sign_per_cm3": {"300 K": 5.2e+16, "600 K": 6.6e+17, "900 K": 2.4e+18}, "fermi_level_above_the_conduction_band_bottom_eV": {"300 K": [0.13, 0.37, null, null], "600 K": [0.12, 0.35, null, null], "900 K": [0.16, 0.32, null, null]}, "conductivity_mass_in_electron_masses": {"300 K": [0.039, 0.08, null, null], "600 K": [0.047, 0.083, null, null], "900 K": [0.065, 0.09, null, null]}, "seebeck_mass_in_electron_masses": {"300 K": [0.027, 0.052, null, null], "600 K": [0.032, 0.053, null, null], "900 K": [0.043, 0.06, null, null]}, "highest_power_factor_over_relaxation_time_1e10_W_per_m_K2_s": {"300 K": 0.45, "600 K": 1.7, "900 K": 4.9}, "doping_at_that_power_factor_per_cm3": {"300 K": 3e+17, "600 K": 2e+19, "900 K": 3e+19}, "seebeck_coefficient_at_that_power_factor_microvolt_per_K": {"300 K": -121, "600 K": -53, "900 K": -88}, "with_a_coefficient_of_at_least_100_microvolt_per_K": {"highest_power_factor_over_relaxation_time_1e10_W_per_m_K2_s": {"600 K": 1.5, "900 K": 3.4}, "doping_at_that_power_factor_per_cm3": {"600 K": 3e+18, "900 K": 1e+19}, "seebeck_coefficient_at_that_power_factor_microvolt_per_K": {"600 K": -101, "900 K": -100}}, "gap_of_these_bands_eV": 0.13}, "structure": {"cell": {"a": 5.955, "c": 11.964}, "sites": [["Zn", "2a", 0, 0, 0], ["In", "4d", 0, 0.5, 0.25], ["Sn", "2b", 0, 0, 0.5], ["As", "8i", 0.2389, 0.2389, 0.1193]], "relaxed_in": "r²SCAN+rVV10", "starting_structure": "a calculated one from the Materials Project"}, "ground_state": {"method": "r²SCAN+rVV10", "program": "dft", "energy_above_hull_meV_per_atom": 6, "magnetic_order": "none"}, "notes_on_the_results": {"notes": ["The undoped crystal's own electrons and holes change the coefficient by 10 μV/K or more up to 10¹⁸ per cm³ at 600 K and up to 10¹⁸ at 900 K, and the second set's often at heavier doping and lower temperature too. Those values hang on the gap, and on giving electrons and holes the same relaxation time. r²SCAN usually makes a gap too narrow. HSE06 gives these bands a gap of 0.49 eV.", "The bands have a gap of 0.13 eV, against a gap of 0.23 eV without spin–orbit coupling. A narrow gap or an overlap can change much with the method, and these results with it.", "Within 0.3 eV of their bottom, the conduction bands have minima at Γ (one valley).", "A null Seebeck coefficient at one doping is where the Fermi level would lie over 0.5 eV beyond the gap, which wasn't calculated.", "The highest power factor is sought among the dopings of 10¹⁷ to 10²¹ per cm³ that give the coefficient the carriers' own sign, and leave the Fermi level within 0.5 eV of the gap. At 600 and 900 K it is still rising at one of those limits. At 600 and 900 K its coefficient is under 100 μV/K in size, so the carriers' own conduction of heat would leave a poor thermoelectric.", "The remaining notes are on the crystal's structure and ground state.", "In r²SCAN+rVV10, a gap as narrow as this crystal's is often half the real one, or less."]}, "run_times": {"this_property": ["r²SCAN single point, 2 runs (8 atoms): 8 s (75 k-points) and 13 s (200 k-points) on 4 vCPUs (AMD EPYC).", "r²SCAN single point with band energies, 3 runs (8 atoms, 147 k-points): from 9 s (bands at 3 k-points) to 20 s (bands at 70 k-points) on 4 vCPUs (AMD EPYC), summing to 42 s.", "r²SCAN+SOC single point with band energies, 4 runs (8 atoms, 5×5×5 k-mesh): from 18 s (bands at 27 k-points) to 27 s (bands at 57 k-points) on 16 vCPUs (AMD EPYC), summing to 90 s.", "BoltzTraP2, band interpolation and Boltzmann transport (8 atoms, 8 bands, 130 irreducible k-points): 7 s on 4 vCPUs (Intel Xeon).", "BoltzTraP2, band interpolation and search for valleys (8 atoms, 8 bands, 130 irreducible k-points): 10 s on 4 vCPUs (Intel Xeon).", "Together these used 29 vCPU-minutes."]}}